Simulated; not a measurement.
{"formula": "Ba2YMoO6", "space_group": "I4/mmm", "property": "a calculation that gave no result", "of": {"calculation": "magnetocrystalline anisotropy", "settings": {"functional": "r2SCAN", "self-consistent": false}}, "method": {"name": "magnetocrystalline anisotropy, for the crystal as relaxed in r²SCAN+U (U = 2.7 eV on Mo)", "program": "dft"}, "notes": ["The remaining notes are on the crystal's structure and ground state.", "The gap in r²SCAN+U may be too narrow, but a U on Mo or W can also open a gap in a crystal that is really a metal.", "r²SCAN+U can choose the wrong magnetic order, or give one to a crystal that really has none.", "A U can give moments to a compound with one d electron that really has none, as it does the metal SrVO₃, and VO₂, whose ions really pair.", "With a U, an order of the d orbitals can distort a crystal far more than it really does."], "caution": "The crystal's structure or ground state is in some doubt; see the notes after the results.", "structure": {"cell": {"a": 5.993, "c": 8.303}, "sites": [["Ba", "4d", 0, 0.5, 0.25], ["Y", "2a", 0, 0, 0], ["Mo", "2b", 0, 0, 0.5], ["O", "4e", 0, 0, 0.2701], ["O", "8h", 0.2623, 0.2623, 0]], "relaxed_in": "r²SCAN+U (U = 2.7 eV on Mo)", "starting_structure": "a calculated one from the Materials Cloud three-dimensional crystals database, as copied in the data set Massive Atomic Diversity"}, "ground_state": {"method": "r²SCAN+U", "program": "dft", "energy_above_hull_meV_per_atom": 0, "magnetic_order": "antiferromagnetic"}, "notes_on_the_results": {"notes": ["The anisotropy is not settled, since r²SCAN loses the gap that the crystal has in its ground state. The finest k-mesh has 84 points, with a smearing of 0.1 eV.", "The remaining notes are on the crystal's structure and ground state.", "The crystal's relaxation began in space group Fm-3m with 10 atoms in the primitive cell, and didn't keep that symmetry.", "Against the structure on which the magnetic orders were first compared, the lowest one's relaxation strains the crystal by up to 1.4% and shifts atoms by up to 0.05 Å."]}, "run_times": {"this_calculation": ["r²SCAN single point with force-theorem magnetic anisotropy, stopped by an error (40 atoms, 32 k-points, spin-polarised): 3.9 min on 16 vCPUs (AMD EPYC).", "r²SCAN single point, 2 runs (40 atoms, spin-polarised): 4.3 min (84 k-points) and 15 min (32 k-points) on 16 vCPUs (Intel Xeon).", "pymatgen, Ewald sums of magnetic dipoles: 1 s on 4 vCPUs (AMD EPYC).", "Together these used 6.1 vCPU-hours."]}}